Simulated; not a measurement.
{"formula": "Ti3Fe2Pd", "space_group": "P4/mmm", "property": "relaxed structure and formation energy", "method": {"name": "r²SCAN", "program": "dft", "known_error": "On magnetic metals in our tests, it missed measured formation enthalpies by 0.08 eV per atom and volumes by 2% on average. Its competing phases and elements may have used any of our builds. Put on one zero, their energies agreed within 0.13 meV per atom in nine of ten, but about one magnetic run in fifty ended in another state."}, "notes": ["A learned potential took the relaxation's first steps, and DFT finished it. No distortion of lower symmetry was looked for, except any that an order of spins or orbitals brings, so the crystal may be unstable against one.", "The hull is built from a list of measured and predicted phases of these elements, in the same method. Most of those were relaxed by a learned potential and then loosely by DFT, which in a few left the potential's cell as it was.", "In our tests the cohesive energies of 22 transition metals missed by 0.4 eV per atom on average, and a compound carries its elements' errors in proportion.", "The states at the Fermi level are averaged over about 0.1 eV.", "A label such as Ti1 counts that element's sites, in the structure's order.", "The formation energy is relative to ω-Ti (lower in r²SCAN than its usual form), ferromagnetic bcc Fe and fcc Pd (ferromagnetic in r²SCAN, unlike the real metal; the moments lower that metal by about 10 meV per Pd atom).", "Our list of phases has no other structure of this formula, so none was compared.", "r²SCAN puts the magnetic metals Cr, Fe and Co too low in energy beside many of their compounds, so one that has been made can seem unstable, most of all where that element is among its competing phases. In our tests, the formation energies of CoSb, Co₂P, Zr₂Co, HfCo₂, FeGe, FeSi and Cr₃Si lay about 0.1 to 0.2 eV per atom above measured ones, but those of Pt's alloys with Cr or Fe (CrPt₃, FePt, FePt₃ and Fe₃Pt) lay about as far below.", "r²SCAN can give a metal moments that are too large, or that the real one lacks, and can choose the wrong order."], "structure": {"cell": {"a": 3.014, "c": 9.361}, "sites": [["Ti", "1a", 0, 0, 0], ["Ti", "2g", 0, 0, 0.3137], ["Fe", "2h", 0.5, 0.5, 0.1643], ["Pd", "1d", 0.5, 0.5, 0.5]], "relaxed_in": "r²SCAN", "before_relaxation": {"source": "a calculated one from the Alexandria database", "space_group": "P4/mmm", "cell": {"a": 2.901, "c": 9.897}, "sites": [["Ti", "1a", 0, 0, 0], ["Ti", "2g", 0, 0, 0.3047], ["Fe", "2h", 0.5, 0.5, 0.1528], ["Pd", "1d", 0.5, 0.5, 0.5]]}}, "values": {"formation_energy_eV_per_atom": -0.338, "energy_above_hull_meV_per_atom": 0, "cohesive_energy_eV_per_atom": 4.92, "band_gap_eV": 0.0, "states_at_fermi_level_per_eV_per_atom": 0.55, "unenhanced_sommerfeld_coefficient_mJ_per_K2_per_mol_of_atoms": 1.28, "density_g_per_cm3": 7.06, "volume_Å3_per_atom": 14.17, "magnetic_order": "antiferromagnetic", "kind_of_order_is_decided_in_this_method": true, "net_moment_μB_per_formula_unit": 0.0, "dimensions_of_bonding": 3, "is_polar": false, "nearest_neighbours_Å": {"Ti–Fe": 2.55, "Ti–Pd": 2.75}, "neighbours": {"Ti1": "8 Fe at 2.63 Å and 6 Ti (2 at 2.94 and 4 at 3.01 Å)", "Ti2": "4 Fe at 2.55 Å, 4 Pd at 2.75 Å and 6 Ti (1 at 2.94, 4 at 3.01 and 1 at 3.49 Å)", "Fe": "8 Ti (4 at 2.55 and 4 at 2.63 Å), 5 Fe (4 at 3.01 and 1 at 3.08 Å) and 1 Pd at 3.14 Å", "Pd": "8 Ti at 2.75 Å, 4 Pd at 3.01 Å and 2 Fe at 3.14 Å"}, "lowest_mixture_of_other_formulas": [{"formula": "TiFe", "space_group": "Pm-3m", "share_of_atoms": 0.667, "formation_energy_eV_per_atom": -0.228, "structure_is_from": "the Materials Project"}, {"formula": "Ti2Pd3", "space_group": "Cmcm", "share_of_atoms": 0.208, "formation_energy_eV_per_atom": -0.616, "structure_is_from": "the Materials Project"}, {"formula": "Ti2Pd", "space_group": "I4/mmm", "share_of_atoms": 0.125, "formation_energy_eV_per_atom": -0.453, "structure_is_from": "the Materials Project"}], "energy_above_that_mixture_meV_per_atom": -1}, "run_times": {"relaxation_and_ground_state": ["The learned potential PET-OMat, first guess at the structure, which DFT may not use (6 atoms): 14 s on 4 vCPUs (AMD EPYC).", "r²SCAN single point, 6 runs (spin-polarised): from 16 s (6 atoms, 128 k-points) to 38 s (12 atoms, 192 k-points, light settings) on 4 vCPUs (AMD EPYC), summing to 2.7 min.", "r²SCAN relaxation, 3 runs (spin-polarised): from 16 s (6 atoms, 486 k-points, 9 steps) to 25 s (12 atoms, 264 k-points, 7 steps) on 16 vCPUs (AMD EPYC), summing to 61 s.", "r²SCAN single point, 18 runs: from 7 s (6 atoms, 384 k-points, light settings) to 45 s (12 atoms, 200 k-points, spin-polarised, light settings) on 4 vCPUs (AMD EPYC), summing to 6.6 min.", "r²SCAN single point, 3 runs (12 atoms, spin-polarised): from 8 s (200 k-points, light settings) to 22 s (512 k-points) on 16 vCPUs (AMD EPYC), summing to 44 s.", "r²SCAN single point with band energies (12 atoms, 512 k-points, bands at 155 k-points, spin-polarised): 31 s on 16 vCPUs (AMD EPYC).", "Together these used 74 vCPU-minutes."]}}